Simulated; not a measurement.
{"formula": "PdSeO3", "space_group": "Pnma", "property": "spin–orbit splittings at the band edges", "method": {"name": "r²SCAN with spin–orbit coupling", "program": "dft", "known_error": "In our tests on 11 semiconductors with no atom heavier than tellurium, r²SCAN's split-off energies were typically 5% under the measured ones (in Carrier and Wei, arXiv:cond-mat/0403409), while its gaps are usually too narrow, and its spin splittings have had only one test against measurement (Sakano et al., arXiv:1205.3005)."}, "notes": ["The bands, and so the gap, were made self-consistent with spin–orbit coupling, with no atom moved.", "The crystal has an inversion, which with time reversal keeps every level twofold, so no band's spins are split.", "Coordinates of k are in the reciprocal axes of the conventional cell.", "The remaining notes are on the crystal's structure and ground state.", "In our tests on compounds of Rh, Ir, Pd, Pt or Au with oxygen or a halogen, the gap in r²SCAN was typically 30 to 50% narrower than HSE06's, which may itself be too wide."], "structure": {"cell": {"a": 6.716, "b": 7.009, "c": 5.904}, "sites": [["Pd", "4a", 0, 0, 0], ["Se", "4c", 0.0665, 0.25, 0.4632], ["O", "4c", 0.0756, 0.25, 0.154], ["O", "8d", 0.2081, 0.0571, 0.5177]], "relaxed_in": "r²SCAN", "starting_structure": "a calculated one from the Alexandria database"}, "values": {"r²SCAN_gap_without_the_coupling_eV": 1.37, "r²SCAN_gap_with_the_coupling_eV": 1.34, "valence_top_at": "zone-boundary point k = (0.5, 0, 0.5)", "conduction_bottom_at": "Γ", "valence_spin_splitting_meV": 0, "valence_spin_splitting_coefficient_α_eV_Å": 0, "conduction_spin_splitting_meV": 0, "conduction_spin_splitting_coefficient_α_eV_Å": 0}, "measured": ["Measured on PdSeO3 (P21/m): optical gap 2.71 eV (nanostructure, 2 layers, UV-vis absorption)."], "ground_state": {"method": "r²SCAN", "program": "dft", "energy_above_hull_meV_per_atom": 20, "magnetic_order": "none"}, "notes_on_the_results": {"notes": ["Without the coupling, neither edge is a threefold level that lies clear of the other bands, so no split-off energy is given.", "The remaining notes are on the crystal's structure and ground state.", "The crystal lies 20 meV per atom above another structure of this formula, a measured one (COD 4333283) in space group P2_1/m."]}, "run_times": {"this_property": ["r²SCAN+SOC single point with band energies (20 atoms, 36 k-points, with a search for the band edges over many further k-points): 16 s on 16 vCPUs (AMD EPYC)."]}}